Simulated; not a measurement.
{"formula": "TiFeCoSn", "space_group": "F-43m", "property": "magnetocrystalline anisotropy and orbital moments", "method": {"name": "r²SCAN with spin–orbit coupling, in the projected form, by second variation, summed by tetrahedra", "program": "dft", "known_error": "On 20 ferromagnetic metals in our tests, given their measured structures and orders, it had the measured easy direction for 16 and the anisotropy constant within a factor of two for 10, but another order can reverse its sign. r²SCAN has no unique form for spins that can tilt. On 60 random magnets with small cells, in the DFT code but with smearing, older PAW data and coarser k-meshes, the spin–orbit part in its multicollinear form, which we trust less, differed from the projected form's by a median of 21%, and had the other sign for 6. In the projected form, second variation came within 10% of self-consistent runs for 56 of the 58 of those that had both."}, "notes": ["The anisotropy is for 0 K, and includes the dipolar energy. We haven't tested the orbital moments against measurements.", "The remaining notes are on the crystal's structure and ground state.", "r²SCAN puts the magnetic metals Cr, Fe and Co too low in energy beside many of their compounds, so one that has been made can seem unstable, most of all where that element is among its competing phases.", "r²SCAN can give a metal moments that are too large, or that the real one lacks, and can choose the wrong order."], "caution": "The crystal's structure or ground state is in some doubt; see the notes after the results.", "values": {"anisotropy_constant_MJ_per_m3": -0.44, "anisotropy_energy_meV_per_magnetic_atom": -0.076, "easy_plane_at_right_angles_to": "c", "direction_is_clear_of_the_k_point_error": true, "orbital_moments_μB": {"spins along c": {"Fe": 0.034, "Co": 0.05}, "spins along a": {"Fe": 0.039, "Co": 0.053}}}, "structure": {"cell": {"a": 6.079}, "sites": [["Ti", "4a", 0, 0, 0], ["Fe", "4c", 0.25, 0.25, 0.25], ["Co", "4d", 0.75, 0.75, 0.75], ["Sn", "4b", 0.5, 0.5, 0.5]], "relaxed_in": "r²SCAN", "starting_structure": "a calculated one from the Open Quantum Materials Database"}, "ground_state": {"method": "r²SCAN", "program": "dft", "energy_above_hull_meV_per_atom": 57, "magnetic_order": "antiferromagnetic"}, "notes_on_the_results": {"notes": ["In the calculated order, spins are opposed in 1/3 of the Co–Fe pairs at 3.04 Å and in 2/3 of the Co–Co pairs at 4.30 Å. The real crystal's pattern can be another.", "Spin–orbit coupling is added to the collinear state by second variation. In r²SCAN the spin moments within atomic spheres are Fe ±1.79, Co ±1.31 μB. The magnetic atoms are taken to be those of Fe and Co.", "The spins lie in the plane at right angles to c. Along c they cost 0.076 meV per magnetic atom more, so K = −0.44 MJ/m³, to within about 0.01 from the k-points and how they are summed. The order has less symmetry than the crystal, and this is for the domain whose spins are reversed by the shortest step along [011] and kept by that along [110].", "In meV per magnetic atom, the energy along a less that along c is made of −0.050 from spin–orbit coupling in second variation with smearing, −0.001 from removing the smearing and −0.025 from the dipolar fields between the atoms (without a sample's shape). Half the change in each element's spin–orbit energy is Ti +0.006, Fe −0.035, Co −0.028, Sn +0.007. That splits what two elements cause together equally between them, and would add up to the first part if second order were exact.", "Orbital moments are means over a site's atoms, projected on orthogonalised (Löwdin) atomic orbitals, in second variation, and positive where parallel to the atom's spin.", "The dipolar part is summed over the spin density of the run without spin–orbit coupling. It leaves out each atom's field on itself, taking an atom to be all the points that lie nearest to it. With touching spheres as the atoms, it would be −0.024 meV per magnetic atom, in place of −0.025.", "In its projected form, r²SCAN sees the spin density only along the direction that is being tested, so a tilt of the spins away from that direction has no exchange field.", "The finest k-mesh has 3,456 points. The directions' energies are summed on it by tetrahedra, which have no smearing but converge more slowly with the k-mesh. The density, the spin and orbital moments and the elements' shares have a Gaussian smearing of 0.1 eV. The PAW data and the cutoff, of 561 eV, are the defaults of the DFT code.", "The remaining notes are on the crystal's structure and ground state.", "In its magnetic order, a distortion strains the crystal by up to 2.3%, which is averaged out in the structure that is given."]}, "run_times": {"this_property": ["r²SCAN single point (8 atoms, 432 k-points, spin-polarised): 50 s on 4 vCPUs (Intel Xeon).", "NumPy and SciPy, dipolar sum over the spin density: 5 s on 4 vCPUs (Intel Xeon).", "r²SCAN single point with force-theorem magnetic anisotropy, continued from the converged state (8 atoms, 432 k-points, 3,456-point k-mesh for the non-self-consistent bands, spin-polarised): 6.6 min on 4 vCPUs (Intel Xeon).", "Together these used 30 vCPU-minutes."]}}